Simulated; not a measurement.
{"material": "amorphous Ge₃₈Sb₂₅Se₃₇", "nominal_atomic_percent": {"Ge": 38.0, "Sb": 25.0, "Se": 37.0}, "how_its_cells_were_made": "A learned potential (a NEP) cooled 6 melts of about 100 atoms (starting temperature 1200 K) at 0.7 K/ps, under 0.3 GPa, and another, PET-MAD, annealed them. VASP, in r²SCAN+rVV10 without spin, then relaxed each glass's atoms and volume at 0 K. The melts were cooled under a load, which was chosen to bring six trial glasses near their measured densities. So fast a quench leaves more disorder than a real glass has, and the composition may really crystallise or unmix.", "cell": "Number 1 of 6. One cell's values scatter about the glass's.", "atoms_in_the_cell": {"Ge": 37, "Sb": 24, "Se": 36}, "structure": {"method": "A learned potential's quench, last relaxed in r²SCAN+rVV10 by our DFT code.", "cubic_cell_side_angstrom": 13.925, "positions_angstrom": {"Ge": [[6.02, 0.83, 0.32], [2.55, 2.53, 3.27], [13.61, 10.83, 6.93], [4.23, 11.23, 1.5], [4.16, 13.17, 9.59], [9.05, 2.36, 0.5], [0.7, 4.3, 5.15], [5.99, 1.99, 2.69], [13.23, 0.65, 6.89], [12.62, 3.0, 6.0], [7.08, 8.53, 5.04], [7.07, 10.27, 3.29], [7.63, 4.41, 7.04], [5.95, 9.47, 1.2], [7.06, 11.41, 7.75], [10.5, 10.73, 9.95], [12.55, 6.96, 10.04], [1.66, 1.09, 0.48], [10.18, 13.14, 8.94], [7.47, 8.93, 7.52], [3.35, 12.36, 13.3], [2.26, 7.62, 2.4], [2.18, 10.12, 2.41], [0.58, 8.96, 5.47], [7.73, 6.48, 13.57], [1.62, 6.73, 4.7], [7.48, 13.12, 11.27], [1.13, 6.88, 0.3], [9.7, 5.55, 12.43], [8.75, 1.99, 5.11], [1.04, 7.3, 10.61], [1.87, 0.22, 6.91], [6.33, 2.86, 5.17], [12.11, 9.21, 13.35], [8.07, 13.69, 7.29], [4.22, 13.25, 5.55], [2.9, 6.15, 7.88]], "Sb": [[11.25, 3.78, 13.77], [10.42, 7.95, 11.36], [6.5, 6.19, 3.91], [13.78, 12.37, 10.42], [9.71, 8.24, 4.66], [5.87, 7.12, 9.16], [5.84, 12.6, 3.23], [11.73, 12.46, 5.87], [13.53, 13.05, 3.71], [11.13, 4.64, 7.54], [9.73, 9.38, 0.84], [4.82, 7.12, 1.74], [10.24, 9.26, 7.27], [11.02, 2.79, 3.9], [5.29, 5.45, 13.32], [7.27, 9.06, 12.84], [11.43, 5.33, 2.26], [12.05, 0.94, 1.97], [12.39, 7.24, 7.39], [8.58, 6.16, 9.09], [1.38, 4.61, 10.85], [13.51, 10.74, 1.91], [4.83, 7.85, 11.74], [8.9, 6.81, 2.01]], "Se": [[6.9, 12.58, 13.54], [4.21, 3.5, 1.93], [6.0, 0.62, 10.1], [7.84, 3.57, 2.2], [0.86, 5.03, 7.79], [2.72, 3.03, 5.58], [3.7, 11.36, 11.13], [12.68, 6.81, 0.22], [0.98, 12.71, 13.62], [8.83, 4.16, 10.68], [11.69, 11.67, 11.99], [12.96, 10.17, 9.2], [2.56, 0.96, 9.21], [12.88, 8.87, 3.67], [3.83, 0.79, 13.0], [9.46, 5.3, 5.52], [12.66, 4.59, 10.61], [9.57, 10.6, 3.17], [9.51, 0.36, 10.96], [2.37, 10.5, 4.76], [1.5, 11.93, 7.99], [8.77, 13.48, 4.99], [9.62, 0.15, 1.29], [3.8, 6.68, 5.72], [4.36, 4.82, 9.14], [7.3, 2.3, 12.81], [5.79, 0.98, 6.68], [9.05, 2.38, 7.56], [2.63, 0.25, 2.67], [1.87, 4.8, 13.43], [12.36, 0.51, 9.22], [1.46, 8.64, 12.6], [4.64, 11.66, 7.64], [2.38, 8.29, 8.88], [7.47, 11.0, 10.13], [0.5, 3.55, 2.71]]}}, "density": {"method": "The volume that VASP's r²SCAN+rVV10 gave after the learned potential's quench.", "known_error": "It was about 4% under the measured density in 32 chalcogenide glasses and films.", "g_per_cm3": 5.2}, "thermal_conductivity": {"method": "Calculated by the harmonic theory of Allen and Feldman, in r²SCAN+rVV10 without spin, by our plane-wave PAW DFT code. That relaxed the cell's atoms again at its volume, to 0.003 eV/Å, and found its force constants by perturbation theory, at 300 eV and Γ. They were interpolated to 4×4×4 wavevectors. The long-ranged forces of the Born charges are left out in this cell, where the filled and empty levels at that k-point, which may be a defect's, lie within 0.5 eV, and the levels there are smeared by 0.05 eV. A mode's diffusivity sums its couplings to the others by the heat flux, and we gave that sum's delta function a Gaussian's standard deviation of 0.41 meV, which is four spacings of the lower half of the modes. The modes have Bose–Einstein statistics, and the structure is frozen at every temperature. Anharmonicity, the long free paths of sound waves, any electrons' heat and a film's interfaces are left out.", "known_error": "It usually reads low, and it failed its check on changes. For about 35 chalcogenide glasses and films at room temperature, it gave a median of about 0.75 of the measured value, and 0.6 to 1.15 for eight in ten. Most bulk selenides read about 0.7, as did Ge₂Sb₂Te₅, the best-measured film, while one laboratory's films and two Te-rich glasses mostly read high. It followed the changes among bulk Ge–Ga–Se glasses, but among like tellurides it did worse than assuming none. Other temperatures are unchecked, and many such glasses soften or crystallise below 600 K.", "at_300_k_w_per_m_k": 0.184, "along_x_y_and_z_at_300_k_w_per_m_k": [0.176, 0.153, 0.221], "by_temperature_w_per_m_k": {"100 K": 0.165, "150 K": 0.176, "200 K": 0.18, "250 K": 0.182, "300 K": 0.184, "400 K": 0.185, "500 K": 0.185, "600 K": 0.186}}, "run_times": ["r²SCAN+rVV10 relaxation, perturbation theory and Allen–Feldman sums in our DFT code (97 atoms): 796 s on 16 vCPUs (AMD EPYC)."]}